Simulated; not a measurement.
{"formula": "C13H14N2O6", "space_group": "P1", "property": "spin–orbit splittings at the band edges", "method": {"name": "r²SCAN with spin–orbit coupling", "program": "dft", "known_error": "In our tests on 11 semiconductors with no atom heavier than tellurium, r²SCAN's split-off energies were typically 5% under the measured ones (in Carrier and Wei, arXiv:cond-mat/0403409), while its gaps are usually too narrow, and its spin splittings have had only one test against measurement (Sakano et al., arXiv:1205.3005)."}, "notes": ["The bands, and so the gap, were made self-consistent with spin–orbit coupling, with no atom moved.", "Coordinates of k are in the reciprocal axes of the conventional cell."], "caution": "The crystal's structure or ground state is in some doubt; see the notes after the results.", "values": {"r²SCAN_gap_without_the_coupling_eV": 1.74, "r²SCAN_gap_with_the_coupling_eV": 1.74, "valence_top_at": "zone-boundary point k = (0, 0.5, 0)", "conduction_bottom_at": "zone-boundary point k = (0, 0.5, 0)", "valence_spin_splitting_meV": 0, "valence_spin_splitting_coefficient_α_eV_Å": "under 0.05", "conduction_spin_splitting_meV": 0, "conduction_spin_splitting_coefficient_α_eV_Å": "under 0.05"}, "structure": {"cell": {"a": 5.457, "b": 8.091, "c": 8.032, "alpha": 96.52, "beta": 107.73, "gamma": 103.75}, "sites": [["C", "1a", 0, 0, 0], ["C", "1a", 0.0169, 0.8429, 0.0499], ["C", "1a", 0.1158, 0.0606, 0.8749], ["C", "1a", 0.1549, 0.7474, 0.9797], ["C", "1a", 0.1723, 0.269, 0.6944], ["C", "1a", 0.2543, 0.9636, 0.8052], ["C", "1a", 0.274, 0.8085, 0.8595], ["C", "1a", 0.4839, 0.4227, 0.2786], ["C", "1a", 0.5248, 0.1671, 0.372], ["C", "1a", 0.5558, 0.6742, 0.5219], ["C", "1a", 0.6236, 0.3386, 0.1722], ["C", "1a", 0.6499, 0.1834, 0.2369], ["C", "1a", 0.6784, 0.5922, 0.4001], ["H", "1a", 0.0638, 0.6221, 0.4767], ["H", "1a", 0.0844, 0.167, 0.5743], ["H", "1a", 0.1016, 0.3815, 0.6687], ["H", "1a", 0.1649, 0.6241, 0.0167], ["H", "1a", 0.3448, 1.0081, 0.7096], ["H", "1a", 0.2977, 0.4425, 0.1953], ["H", "1a", 0.3831, 0.7338, 0.8062], ["H", "1a", 0.3911, 0.303, 0.7374], ["H", "1a", 0.3742, 0.837, 0.415], ["H", "1a", 0.5012, 0.5827, 0.604], ["H", "1a", 0.7062, 0.7911, 0.6102], ["H", "1a", 0.7228, 0.681, 0.3124], ["H", "1a", 0.8477, 0.2125, 0.0127], ["H", "1a", 0.9213, 0.7972, 0.1425], ["O", "1a", 0.0812, 0.2121, 0.8338], ["O", "1a", 0.3215, 0.7138, 0.4202], ["O", "1a", 0.417, 0.3004, 0.3875], ["O", "1a", 0.5034, 0.0578, 0.4632], ["O", "1a", 0.7098, 0.3997, 0.0605], ["O", "1a", 0.91, 0.5559, 0.5048], ["N", "1a", 0.7732, 0.0722, 0.1915], ["N", "1a", 0.8701, 0.1051, 0.0666]], "relaxed_in": "r²SCAN+rVV10", "starting_structure": "a measured one from the Crystallography Open Database"}, "ground_state": {"method": "r²SCAN+rVV10", "program": "dft", "energy_above_hull_meV_per_atom": 278, "magnetic_order": "none"}, "notes_on_the_results": {"notes": ["Without the coupling, neither edge is a threefold level that lies clear of the other bands, so no split-off energy is given.", "Spins at the valence edge: the band's two branches lie within 1 meV of each other. Near the zone-boundary point k = (0, 0.5, 0) they have no splitting that is linear in k, or one with a coefficient under 0.05 eV Å.", "Spins at the conduction edge: the band's two branches lie within 1 meV of each other. Near the zone-boundary point k = (0, 0.5, 0) they have no splitting that is linear in k, or one with a coefficient under 0.05 eV Å.", "The remaining notes are on the crystal's structure and ground state.", "Its volume ends 7% smaller than in the measured structure from which it began. The calculation leaves out thermal and zero-point expansion.", "In our tests on crystals of molecules, so narrow a gap in r²SCAN+rVV10 was typically 25 to 40% narrower than HSE06's, which may itself be too narrow."]}, "run_times": {"this_property": ["r²SCAN single point, 2 runs (35 atoms): 9 s (40 k-points) and 14 s (140 k-points) on 16 vCPUs (AMD EPYC).", "r²SCAN single point with band energies, 2 runs (35 atoms, 40 k-points): 14 s (bands at 128 k-points) and 15 s (bands at 38 k-points) on 16 vCPUs (AMD EPYC).", "r²SCAN+SOC single point with band energies (35 atoms, 40 k-points, with a search for the band edges over many further k-points): 56 s on 16 vCPUs (AMD EPYC).", "Together these used 29 vCPU-minutes."]}}